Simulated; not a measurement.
{"formula": "BaYAgTeSe2", "space_group": "Cmcm", "property": "refractive index and optical absorption", "method": {"name": "r²SCAN+rVV10 by independent particles, moved to HSE06's gap, without excitons, local fields, phonons or spin–orbit coupling", "program": "dft", "known_error": "In our tests on 54 crystals with direct gaps over 1.2 eV, it missed the refractive index measured below the gap by 3% on average, while Abbe numbers were about a quarter too high, and absorption near the edge was often only half the measured."}, "notes": ["If p, d or f levels of Te form a band edge, spin–orbit coupling mixes them, which can brighten a weak or forbidden transition, though not one that parity forbids, and can shrink the spread between polarisations.", "The onsets share the error of HSE06's gap. In our tests on 80 compounds of Cu or Ag, HSE06 missed the measured gap by 0.35 eV on average, and was usually too narrow.", "Coordinates of k are in the reciprocal axes of the conventional cell.", "The remaining notes are on the crystal's structure and ground state.", "r²SCAN+rVV10 puts Cu's and Ag's filled d levels too high, so such a compound's gap is typically 0.6 to 1.1 eV too narrow, and can close.", "With spin–orbit coupling a gap in r²SCAN+rVV10 is usually too narrow, so it needn't be nearer the real one than the gap without."], "caution": "Some of these results are doubtful; see the notes after them.", "values": {"refractive_index_at_long_wavelengths": 2.62, "electronic_permittivity": 6.84, "refractive_index_at_589_nm": 2.86, "refractive_index_at_589_nm_by_polarisation": {"along a": 2.88, "along b": 2.81, "along c": 2.89}, "birefringence_at_long_wavelengths": 0.056, "birefringence_at_589_nm": 0.075, "abbe_number": null, "onset_of_direct_absorption_at_1_per_μm_eV": 2.43, "onset_above_band_gap_eV": 0.75, "onset_of_direct_absorption_at_10_per_μm_eV": 3.34, "direct_absorption_at_589_nm_per_μm": 0.69, "efficiency_of_an_ideal_solar_cell_0.5_μm_thick_by_direct_absorption_percent": 13.4}, "structure": {"cell": {"a": 4.293, "b": 14.589, "c": 11.178}, "sites": [["Ag", "4c", 0, 0.4723, 0.25], ["Ba", "4c", 0, 0.772, 0.25], ["Y", "4a", 0, 0, 0], ["Te", "4c", 0, 0.0909, 0.25], ["Se", "8f", 0, 0.3703, 0.0561]], "relaxed_in": "r²SCAN+rVV10", "starting_structure": "a calculated one from the Open Quantum Materials Database"}, "ground_state": {"method": "r²SCAN+rVV10", "program": "dft", "energy_above_hull_meV_per_atom": 68, "magnetic_order": "none"}, "notes_on_the_results": {"notes": ["Every transition is moved up by 0.42 eV, which makes the least direct gap 1.84 eV, as in HSE06. The band gap in HSE06 is 1.68 eV, and without phonons nothing is absorbed between the two.", "The transition across r²SCAN+rVV10's least direct gap, at a point near k = (0, 0.83, 0), is forbidden or nearly so: its Kane energy 2|p|²/m is under 0.01 eV. The first transition at that point whose mean Kane energy is 1 eV or more lies 1.57 eV higher.", "Direct absorption that is under 1 per μm, but can still matter in a thick piece, begins at the least direct gap of 1.84 eV.", "Some polarisation reaches 1 per μm at 1.94 eV, and at 2.93 eV all of them do, a spread of 0.99 eV. By axis, it is first reached at 1.94 eV along a, 2.63 eV along b and 2.93 eV along c. In between, the strongest absorption falls back to 1.7 per μm, at 2.25 eV.", "Up to 9 eV, the mean ε₂, smoothed by 0.1 eV, has a peak of 12 at 4.0 eV.", "Light of 589 nm lies above the direct gap, so the index there is the real part of a complex one, which we haven't tested and which can change fast with the wavelength. The mean index rises by 0.1982 from 656 to 486 nm, for an Abbe number of 9.4, which doesn't count, since the crystal absorbs at or near those wavelengths.", "Sunlight (AM1.5G) offers 23.1 mA/cm² above the band gap of 1.68 eV, of which a film 500 nm thick on a mirror, with no reflection at its front, absorbs 10.7 by direct transitions. With only the radiative loss of a perfect absorber with that gap, a film's efficiency would be 13.4%.", "Spin–orbit coupling, which is left out, narrows the least direct gap by 0.17 eV, and may move the onsets by as much. The absorption at 589 nm could then be much stronger."]}, "run_times": {"this_property": ["HSE06 single point with band energies (12 atoms, 81 k-points, bands at 4 k-points): 44 s on 16 vCPUs (AMD EPYC).", "r²SCAN+rVV10 single point with independent-particle optics (12 atoms, 81 k-points, 170 bands, k·p interpolation between the k-points): 1.8 min on 4 vCPUs (AMD EPYC).", "r²SCAN+rVV10 single point with independent-particle optics (12 atoms, 81 k-points, 1 k-point for the optics, 40 empty bands): 42 s on 4 vCPUs (AMD EPYC).", "Together these used 22 vCPU-minutes."]}}